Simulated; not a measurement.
{"formula": "Fe2PdCl6", "space_group": "C2/c", "property": "Bader charges", "method": {"name": "r²SCAN+U+rVV10 (U = 2.5 eV on Fe), with Bader's analysis of the density", "program": "our DFT code", "known_error": "In our tests on over 100 crystals, our DFT code's and VASP's mean charges of an element differed by 0.01 e in the median, and by about 0.3 e at most, in perchlorates, where our DFT code's match a calculation with all the electrons."}, "notes": ["Sites are numbered by element in the order of the structure's list, and are given only where an element's atoms differ by 0.05 e or more.", "A Bader charge is not an oxidation state: in a salt it's usually smaller, and in an alloy it also counts how the atoms share the space.", "Our own script averages the atoms' charges, and gives any maximum of the density on a bond between two like atoms of a non-metal or metalloid to those atoms.", "The remaining notes are on the crystal's structure and ground state.", "In our tests on five chlorides and bromides, the gap in r²SCAN with a U was up to 1.5 eV too narrow.", "r²SCAN+U+rVV10 can choose the wrong magnetic order, or give one to a crystal that really has none."], "values": {"mean_charges_e": {"Fe": 1.34, "Pd": 0.73, "Cl": -0.57}, "charges_of_unlike_sites_e": {"Cl1": -0.52, "Cl2": -0.65, "Cl3": -0.52}, "mean_basin_volumes_Å3": {"Fe": 13.3, "Pd": 17.4, "Cl": 28.4}}, "structure": {"cell": {"a": 11.713, "b": 10.271, "c": 7.128, "beta": 90.35}, "sites": [["Fe", "8f", 0.1845, 0.0706, 0.299], ["Pd", "4e", 0, 0.4074, 0.25], ["Cl", "8f", 0.12, 0.4242, 0.6545], ["Cl", "8f", 0.1185, 0.0926, 0.6046], ["Cl", "8f", 0.1285, 0.2565, 0.134]], "relaxed_in": "r²SCAN+U+rVV10 (U = 2.5 eV on Fe)", "starting_structure": "a calculated one from the Alexandria database"}, "ground_state": {"method": "r²SCAN+U+rVV10", "program": "our DFT code", "energy_above_hull_meV_per_atom": 103, "magnetic_order": "antiferromagnetic"}, "run_times": {"this_property": ["Our DFT code, r²SCAN+U+rVV10 single point with Bader charges (36 atoms, 48 k-points, spin-polarised): 4.4 min on 16 vCPUs (Intel Xeon)."]}}